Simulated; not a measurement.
{"formula": "CoGeTe3", "space_group": "R-3", "property": "refractive index and optical absorption", "method": {"name": "r²SCAN+rVV10 by independent particles, moved to HSE06's gap, without excitons, local fields, phonons or spin–orbit coupling", "program": "dft", "known_error": "In our tests on 54 crystals with direct gaps over 1.2 eV, it missed the refractive index measured below the gap by 3% on average, while Abbe numbers were about a quarter too high, and absorption near the edge was often only half the measured."}, "notes": ["Local fields would lower the index and the absorption most for light polarised perpendicular to its layers. In our tests on four layered semiconductors, that index less the one within the layers was 0.2 to 0.6 too high, so a large birefringence may be half the real one, and a small one many times too small or of the wrong sign. If p, d or f levels of Te form a band edge, spin–orbit coupling mixes them, which can brighten a weak or forbidden transition, though not one that parity forbids.", "The onsets share the error of HSE06's gap. In our tests on eight compounds of Cr, Fe, Co or Ni without moments, HSE06's gap was always wider than the measured one, by 0.5 to 2.3 eV, about as much as it lay above plain r²SCAN's.", "Coordinates of k are in the reciprocal axes of the conventional cell.", "The remaining notes are on the crystal's structure and ground state.", "With spin–orbit coupling a gap in r²SCAN+rVV10 is usually too narrow, so it needn't be nearer the real one than the gap without."], "caution": "Some of these results are doubtful; see the notes after them.", "structure": {"cell": {"a": 6.674, "c": 19.97}, "sites": [["Co", "6c", 0, 0, 0.1656], ["Ge", "6c", 0, 0, 0.44], ["Te", "18f", 0.0031, 0.3887, 0.4221]], "relaxed_in": "r²SCAN+rVV10", "starting_structure": "a calculated one from the Alexandria database"}, "values": {"refractive_index_at_long_wavelengths": 3.99, "electronic_permittivity": 15.9, "refractive_index_at_589_nm": 4.66, "refractive_index_at_589_nm_by_polarisation": {"across c": 5.07, "along c": 3.73}, "birefringence_at_long_wavelengths": 0.808, "birefringence_at_589_nm": 1.333, "abbe_number": null, "onset_of_direct_absorption_at_1_per_μm_eV": 1.27, "onset_above_band_gap_eV": 0.56, "onset_of_direct_absorption_at_10_per_μm_eV": 1.44, "direct_absorption_at_589_nm_per_μm": 31, "efficiency_of_an_ideal_solar_cell_0.5_μm_thick_by_direct_absorption_percent": 14.1}, "ground_state": {"method": "r²SCAN+rVV10", "program": "dft", "energy_above_hull_meV_per_atom": 39, "magnetic_order": "none"}, "notes_on_the_results": {"notes": ["Every transition is moved up by 0.49 eV, which makes the least direct gap 1.27 eV, as in HSE06. The band gap in HSE06 is 0.71 eV, and without phonons nothing is absorbed between the two.", "The transition across r²SCAN+rVV10's least direct gap, at a point near k = (0.13, 0.17, 0.33), is weak: its Kane energy 2|p|²/m is 0.59 eV, as a mean over polarisations (0.59 across c and 0.60 along c). The first transition at that point whose mean Kane energy is 1 eV or more lies 1.15 eV higher.", "Up to 8 eV, the mean ε₂, smoothed, has a peak of 23 at 2.6 eV.", "Light of 589 nm lies above the direct gap, so the index there is the real part of a complex one, which we haven't tested and which can change fast with the wavelength. The mean index rises by 0.5511 from 656 to 486 nm, for an Abbe number of 6.6, which doesn't count, since the crystal absorbs at or near those wavelengths.", "Sunlight (AM1.5G) offers 60.2 mA/cm² above the band gap of 0.71 eV, of which a film 500 nm thick on a mirror, with no reflection at its front, absorbs 36.5 by direct transitions. With only the radiative loss of a perfect absorber with that gap, a film's efficiency would be 14.1%. With so indirect a gap a real film also absorbs with a phonon's help, as silicon does, and could be far more efficient.", "Spin–orbit coupling, which is left out, narrows the least direct gap by 0.09 eV, and may move the onsets by as much. A solar cell's efficiency could be far from this one.", "If this gap lies between the filled and the empty d levels of Co, HSE06 may overstate it, since in pyrite it sets such levels over 1 eV farther apart than GW does (Zhang and Jiang, 2021, Front. Chem. 9, 747972). The onsets would then be too high, and the index too low.", "The remaining notes are on the crystal's structure and ground state.", "In r²SCAN+rVV10, a gap as narrow as this crystal's is often half the real one, or less."]}, "run_times": {"this_property": ["HSE06 single point with band energies (10 atoms, 4×4×4 k-mesh, bands at 4 k-points): 40 s on 16 vCPUs (AMD EPYC).", "HSE06 single point (10 atoms, 4×4×4 k-mesh): 70 s on 16 vCPUs (AMD EPYC).", "r²SCAN+rVV10 single point with independent-particle optics, 2 runs (10 atoms, 162 k-points): 49 s (1 k-point for the optics, 26 empty bands) and 49 min (57 empty bands) on 4 vCPUs (AMD EPYC).", "Together these used 3.8 vCPU-hours."]}}